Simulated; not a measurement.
{"material": "Zn0.67Mg0.33O with Na on 4.17% of the cation sites and compensating vacancies on 2.08% of the O sites, stress-free", "wanted": "its permittivity, stiffness and piezoelectric constants", "series": ["Zn0.67Mg0.33O with 2n Na on cation sites and n anion vacancies, in a cell of 48 formula units, stress-free: the number n changes"], "method": "Plane-wave PAW DFT in our DFT code, at 0 K, in a neutral periodic cell of 48 formula units, Zn30Mg16Na2O47, with a smooth cutoff centred at 570 eV (510 in HSE06). Structures were searched with the learned potential PET-MAD, and relaxed on the forces of r²SCAN+rVV10. The cations are in one fixed quasi-random arrangement. Vacancies and guest anions are on the lowest sites that a search of the stress-free phase found. The cell's a and c are relaxed, and it keeps its hexagonal shape. Values in r²SCAN, PBEsol, LDA and HSE06 are each relaxed again in that functional, on its own lattice. Gaps are between the last filled and the first empty level on four k-points that include Γ, after a search for lower electronic states. Optical permittivities and Born charges are by perturbation theory, on k-points that our DFT code refines. The ions' harmonic response, the stiffness and the Berry phases are by finite differences on a shifted 2×2×2 k-mesh, and in HSE06 on those four points.", "definitions": "Permittivities are relative and at fixed strain, stiffnesses are at fixed field, and piezoelectric constants are the proper ones. All are those of one domain, with no part from moving walls, hopping defects or a change of phase. Axis 3 is c, from a cation to the anion that it bonds along c, and the tensors are averaged about it. d33f = e33/C33 and e31f = e31 − e33·C13/C33 are a clamped film's, kt² = e33²/(e33² + ε₀·ε33·C33), and the sound speed is the longitudinal one at open circuit. The effective polar frequency is that at which one vibration with all the Born charges' strength would give the ions' part of the permittivity. The shifts are means along axis 3, for a field or a strain along it, and linearity is tested only there. Coordinations are Hoppe's effective ones.", "known_errors": ["Mean errors of r²SCAN+rVV10 against measurements at room temperature, with marks that were set beforehand: undoped wurtzites' stiffness, 5% on 15 values (mark 10%); undoped wurtzites' piezoelectric constants, 17% on 6 values (mark 20%); undoped wurtzites' static permittivity, 8% on 5 values (mark 15%); d33 in wurtzite alloys other than AlScN, 57% on 4 values (mark 30%), which misses; their gain in d33, 37% on 6 changes with doping (mark 50%); wurtzites' optical permittivity, 12% on 11 values (mark 10%) and 37% on 5 changes with doping (mark 50%), which misses.", "For ZnO and its alloys alone, the sizes were off by these amounts: static permittivity +12 to +18% (2 values); constants e +9 to +43% (3 values); constants d +71 to +122% (2 values); stiffness −19 to +14% (5 values); optical permittivity +13 to +20% (7 values).", "Most alloys' measured values are films' or resonators', and laboratories differ by up to about half, so that error may not all be the method's. Strained films, GaN's piezoelectric constants and hosts other than AlN, GaN and ZnO weren't checked against measurements.", "Against denser k-meshes, in three alloys, the semilocal permittivities, stiffnesses and e33 moved by 0.2% at most, and the shears' e by under 2%.", "In 8 polar cells VASP, along our DFT code's patterns of shifts, differed on average by 12.6% in the ions' part of ε33, 1.2% in e33 and 0.3% in C33.", "In 12 nitride alloys, the standard deviation between two or three quasi-random arrangements was 0 to 8% in e33, 1 to 12% in d33f and 0 to 5% in ε33."], "phases": {"wurtzite": {"static_permittivity_33": {"r²SCAN+rVV10": 8.41, "r²SCAN": 8.45, "PBEsol": 9.17, "LDA": 8.68, "HSE06": 8.12}, "static_permittivity_11": {"r²SCAN+rVV10": 7.1, "r²SCAN": 7.16, "PBEsol": 7.8, "LDA": 7.41, "HSE06": 6.87}, "optical_permittivity_33": {"r²SCAN+rVV10": 3.68, "r²SCAN": 3.65, "PBEsol": 4.13, "LDA": 4.04, "HSE06": 3.33}, "optical_permittivity_11": {"r²SCAN+rVV10": 3.61, "r²SCAN": 3.57, "PBEsol": 4.03, "LDA": 3.95, "HSE06": 3.27}, "e33_C_per_m2": {"r²SCAN+rVV10": 1.54, "r²SCAN": 1.47, "PBEsol": 1.46, "LDA": 1.54, "HSE06": 1.38}, "e31_C_per_m2": {"r²SCAN+rVV10": -0.6, "r²SCAN": -0.58, "PBEsol": -0.58, "LDA": -0.61, "HSE06": -0.53}, "e15_C_per_m2": {"r²SCAN+rVV10": -0.46, "r²SCAN": -0.44, "PBEsol": -0.44, "LDA": -0.47, "HSE06": -0.4}, "d33_pm_per_V": {"r²SCAN+rVV10": 18.8, "r²SCAN": 17.0, "PBEsol": 17.8, "LDA": 18.0, "HSE06": 14.6}, "d31_pm_per_V": {"r²SCAN+rVV10": -8.2, "r²SCAN": -7.4, "PBEsol": -7.8, "LDA": -8.0, "HSE06": -6.3}, "d15_pm_per_V": {"r²SCAN+rVV10": -11.4, "r²SCAN": -10.7, "PBEsol": -11.7, "LDA": -12.0, "HSE06": -9.1}, "d33f_pm_per_V": {"r²SCAN+rVV10": 9.14, "r²SCAN": 8.65, "PBEsol": 8.94, "LDA": 8.72, "HSE06": 7.98}, "e31f_C_per_m2": {"r²SCAN+rVV10": -1.51, "r²SCAN": -1.41, "PBEsol": -1.4, "LDA": -1.51, "HSE06": -1.26}, "thickness_coupling_kt2_percent": {"r²SCAN+rVV10": 15.9, "r²SCAN": 14.5, "PBEsol": 13.9, "LDA": 14.9, "HSE06": 13.3}, "C33_GPa": {"r²SCAN+rVV10": 168, "r²SCAN": 170, "PBEsol": 164, "LDA": 177, "HSE06": 173}, "C11_GPa": {"r²SCAN+rVV10": 189, "r²SCAN": 188, "PBEsol": 179, "LDA": 194, "HSE06": 191}, "C12_GPa": {"r²SCAN+rVV10": 113, "r²SCAN": 109, "PBEsol": 105, "LDA": 117, "HSE06": 105}, "C13_GPa": {"r²SCAN+rVV10": 99, "r²SCAN": 96, "PBEsol": 93, "LDA": 103, "HSE06": 91}, "C44_GPa": {"r²SCAN+rVV10": 40, "r²SCAN": 41, "PBEsol": 38, "LDA": 39, "HSE06": 44}, "sound_speed_along_c_km_per_s": {"r²SCAN+rVV10": 6.61, "r²SCAN": 6.62, "PBEsol": 6.47, "LDA": 6.63, "HSE06": 6.65}, "gap_eV": {"r²SCAN+rVV10": 1.86, "r²SCAN": 1.91, "PBEsol": 1.38, "LDA": 1.46, "HSE06": 3.13}, "lattice_constants_A": {"r²SCAN+rVV10": [3.259, 5.161], "r²SCAN": [3.268, 5.179], "PBEsol": [3.266, 5.185], "LDA": [3.226, 5.12], "HSE06": [3.276, 5.191]}, "what_explains_them_in_r²SCAN+rVV10": {"c_over_a": 1.583, "mean_u": 0.3875, "least_and_most_buckling_of_a_column_A": [0.19, 0.66], "volume_per_cation_site_A3": 23.74, "density_g_per_cm3": 4.588, "by_element": {"Zn": {"coordination": 3.9, "bond_A": 1.965, "bader_charge_e": 1.27, "born_charge_11_33_e": [1.98, 2.04], "shift_against_O_pm_per_MV_per_cm": 0.34, "shift_against_O_pm_per_percent_of_strain": 1.48}, "Mg": {"coordination": 4.0, "bond_A": 1.963, "bader_charge_e": 1.73, "born_charge_11_33_e": [1.88, 1.94], "shift_against_O_pm_per_MV_per_cm": 0.29, "shift_against_O_pm_per_percent_of_strain": 1.47}, "Na": {"coordination": 3.4, "bond_A": 2.19, "bader_charge_e": 0.85, "born_charge_11_33_e": [1.03, 1.06], "shift_against_O_pm_per_MV_per_cm": 0.05, "shift_against_O_pm_per_percent_of_strain": 1.56}, "O": {"coordination": 3.9, "bond_A": 1.968, "bader_charge_e": -1.44, "born_charge_11_33_e": [-1.95, -2.01]}}, "largest_shear_stress_that_the_held_shape_leaves_GPa": 0.2, "vacancies'_and_guest_anions'_sites": [{"what": "anion vacancy", "bonded_sites": ["Na", "Zn", "Zn", "Zn"], "nearest_dopant_A": 2.0}], "effective_polar_frequency_11_33_per_cm": [438, 389], "ions'_part_of_the_permittivity_33": {"linear": 4.73, "between fields of ±1 MV/cm": 4.72}, "with_the_ions_clamped": {"e33_C_per_m2": -0.41, "C33_GPa": 275}, "ions'_part_of_e33_C_per_m2": {"linear": 1.95, "between strains of ±0.5%": 1.95}}}}, "changes": {"from": "ZnO with Mg on 33.3% of the cation sites, stress-free", "the wurtzite phase's static permittivity along c": {"r²SCAN+rVV10": 0.19, "r²SCAN": 0.13, "PBEsol": 0.15, "LDA": 0.19, "HSE06": 0.06, "methods_agree_on_the_sign": "yes"}, "the wurtzite phase's e33, in C/m²": {"r²SCAN+rVV10": 0.09, "r²SCAN": 0.08, "PBEsol": 0.08, "LDA": 0.09, "HSE06": 0.07, "methods_agree_on_the_sign": "yes"}, "the wurtzite phase's d33 with its plane clamped, in pm/V": {"r²SCAN+rVV10": 1.79, "r²SCAN": 1.61, "PBEsol": 1.68, "LDA": 1.7, "HSE06": 1.33, "methods_agree_on_the_sign": "yes"}, "the wurtzite phase's thickness coupling kt², in %": {"r²SCAN+rVV10": 3.1, "r²SCAN": 2.8, "PBEsol": 2.7, "LDA": 3.0, "HSE06": 2.4, "methods_agree_on_the_sign": "yes"}, "the wurtzite phase's C33, in GPa": {"r²SCAN+rVV10": -29, "r²SCAN": -27, "PBEsol": -26, "LDA": -29, "HSE06": -25, "methods_agree_on_the_sign": "yes"}}, "r²SCAN+rVV10_structure_of_the_wurtzite_phase": {"cell_A": [[9.778, 0.0, 0.0], [0.0, 11.291, 0.0], [0.0, 0.0, 10.322]], "fractional_positions": {"Zn": "0.9982 0.9981 0.0011; 0.1664 0.2432 0.0031; 0.9978 0.1631 0.2487; 0.9989 0.9976 0.4971; 0.1634 0.2479 0.5003; 0.9968 0.1629 0.7501; 0.2052 0.3976 0.7717; 0.1673 0.9162 0.2511; 0.9957 0.4969 0.4370; 0.9991 0.7068 0.7625; 0.1702 0.9216 0.7520; 0.3359 0.1656 0.2550; 0.5007 0.4157 0.2534; 0.5007 0.2493 0.5022; 0.3404 0.5034 0.0074; 0.4978 0.7511 0.0029; 0.4999 0.9143 0.2487; 0.4991 0.7483 0.4993; 0.4981 0.9151 0.7520; 0.8309 0.2490 0.9977; 0.6623 0.1641 0.2499; 0.6642 0.9973 0.4990; 0.8309 0.2455 0.4991; 0.6669 0.1689 0.7490; 0.6646 0.4998 0.9996; 0.8278 0.9161 0.2492; 0.6667 0.5003 0.4989; 0.8288 0.7475 0.5028; 0.6604 0.6674 0.7507; 0.8290 0.9257 0.7487", "Mg": "0.1726 0.4083 0.2478; 0.0006 0.5018 0.0174; 0.1690 0.7519 0.0030; 0.1649 0.7487 0.5046; 0.3313 0.0009 0.0029; 0.4987 0.2514 0.9992; 0.3325 0.9974 0.4972; 0.3357 0.1623 0.7482; 0.5072 0.4188 0.7472; 0.3333 0.6680 0.2537; 0.3311 0.4981 0.5007; 0.3352 0.6653 0.7526; 0.6665 0.0004 0.9983; 0.8250 0.4089 0.2376; 0.8276 0.7519 0.9979; 0.6633 0.6679 0.2477", "Na": "0.9955 0.6796 0.2552; 0.8458 0.4222 0.7488", "O": "0.9984 0.9972 0.1928; 0.1679 0.2437 0.1929; 0.0000 0.1643 0.4409; 0.1682 0.4129 0.4410; 0.0018 0.9966 0.6902; 0.1667 0.2490 0.6947; 0.9996 0.1651 0.9418; 0.1653 0.4175 0.9506; 0.0014 0.4866 0.2089; 0.1826 0.7572 0.1879; 0.9978 0.6602 0.4751; 0.1660 0.9136 0.4445; 0.1715 0.7513 0.6970; 0.9995 0.6660 0.9443; 0.1666 0.9173 0.9422; 0.3343 0.0022 0.1936; 0.4977 0.2511 0.1903; 0.3323 0.1654 0.4474; 0.4970 0.4153 0.4452; 0.3341 0.9997 0.6884; 0.4972 0.2520 0.6950; 0.3336 0.1662 0.9390; 0.4976 0.4164 0.9383; 0.3330 0.5001 0.1973; 0.4969 0.7485 0.1935; 0.3295 0.6641 0.4461; 0.4980 0.9146 0.4412; 0.3331 0.4992 0.6927; 0.4954 0.7513 0.6912; 0.3319 0.6658 0.9416; 0.4976 0.9181 0.9437; 0.6622 0.0010 0.1888; 0.8302 0.2417 0.1912; 0.6627 0.1637 0.4413; 0.8267 0.4105 0.4341; 0.6609 0.0009 0.6914; 0.8346 0.2381 0.6866; 0.6633 0.1665 0.9414; 0.8367 0.4188 0.9656; 0.6620 0.5010 0.1933; 0.8128 0.7587 0.1823; 0.6651 0.6667 0.4389; 0.8316 0.9143 0.4432; 0.6593 0.5085 0.6858; 0.8276 0.7545 0.6975; 0.6625 0.6667 0.9417; 0.8321 0.9178 0.9390"}}, "run_times": ["one phase's search with PET-MAD, and its r²SCAN+rVV10 relaxations in our DFT code, 2 runs (95 atoms): 198 to 496 s each on 8 vCPUs (AMD EPYC, Intel Xeon).", "r²SCAN+rVV10 relaxations and responses to fields and strains, for 1 phase, in our DFT code (95 atoms): 5,213 s on 16 vCPUs (Intel Xeon).", "the phases relaxed again in r²SCAN, in our DFT code, with steps from PET-MAD (95 atoms): 61 s on 8 vCPUs (AMD EPYC).", "r²SCAN relaxations and responses to fields and strains, for 1 phase, in our DFT code (95 atoms): 3,802 s on 16 vCPUs (Intel Xeon).", "the phases relaxed again in PBEsol, in our DFT code, with steps from PET-MAD (95 atoms): 53 s on 8 vCPUs (Intel Xeon).", "PBEsol relaxations and responses to fields and strains, for 1 phase, in our DFT code (95 atoms): 3,063 s on 16 vCPUs (Intel Xeon).", "the phases relaxed again in LDA, in our DFT code, with steps from PET-MAD (95 atoms): 49 s on 8 vCPUs (Intel Xeon).", "LDA relaxations and responses to fields and strains, for 1 phase, in our DFT code (95 atoms): 2,779 s on 16 vCPUs (Intel Xeon).", "HSE06 relaxations and responses to fields and strains, for 1 phase, in our DFT code (95 atoms): 8,346 s on 16 vCPUs (Intel Xeon)."]}